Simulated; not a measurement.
{"formula": "CuGaO2", "space_group": "R-3m", "property": "the optical frequencies, with the atoms that move in each", "method": {"name": "lattice dynamics at Γ, starting from the crystal as relaxed in r²SCAN0", "program": "our DFT code", "run_in": "r²SCAN0", "as_run": ["Our DFT code calculated the vibrations at Γ by perturbation theory in r²SCAN0, for the relaxed crystal."], "in_general": "The harmonic frequencies at the zone centre of the primitive cell are calculated in the ground state's own method and magnetic order, for a metal or an insulator. They leave out the longitudinal shift, anharmonicity and the rest of the zone, so they can't show that a crystal is stable. Against 15 or more crystals' measurements, r²SCAN's and HSE06's highest frequency was typically 2 or 3% off, more if soft. Our DFT code gives the force constants, or VASP the forces on displaced atoms, from which our own scripts take them. The scripts impose the crystal's symmetry and the acoustic sum rule, and find the modes."}, "notes": ["Our DFT code calculated the vibrations at Γ by perturbation theory in r²SCAN0, for the relaxed crystal."], "structure": {"cell": {"a": 2.951, "c": 17.053}, "sites": [["Cu", "3a", 0, 0, 0], ["Ga", "3b", 0, 0, 0.5], ["O", "6c", 0, 0, 0.1082]], "relaxed_in": "r²SCAN0", "starting_structure": "a calculated one from the Materials Project"}, "values": {"lowest_optical_vibration_at_Γ_in_cm⁻¹": 132, "highest_vibration_at_Γ_without_the_longitudinal_shift_in_cm⁻¹": 758}, "notes_on_the_results": {"notes": ["Optical vibrations at Γ in cm⁻¹, each with the element that has the largest share of its kinetic energy: 132 (×2, 60% Cu), 359 (51% Ga), 382 (×2, 100% O), 396 (×2, 75% O), 646 (80% O), 758 (100% O). In a polar crystal these are the transverse frequencies.", "Each element's frequency in cm⁻¹, if one of its atoms moved in every primitive cell, all in step, with the other atoms held, as a root mean square over sites and directions: Cu 218, Ga 245 and O 490. That leaves out the forces between an atom and its own copies, the nearest 3.0 Å away, so an atom that moved alone could be far faster. The root mean square of all the frequencies at Γ, with the three acoustic ones as zero, is 383 cm⁻¹."]}, "run_times": {"this_calculation": ["Our DFT code, r²SCAN0 DFPT Γ-point phonons with their ground state (4 atoms, 432 k-points): 5.5 min on 16 vCPUs (AMD EPYC)."]}}